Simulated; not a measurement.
{"formula": "SrVTeO6", "space_group": "P312", "property": "effective masses", "method": {"name": "r²SCAN without spin–orbit coupling or phonons, as the bare bands' conductivity masses, averaged over each edge's carriers at 300 K", "program": "The DFT code and BoltzTraP2 26.3.1", "known_error": "We have no test on magnets or on bands as narrow as its electrons' and holes', whose masses depend strongly on the functional, and whose real carriers often hop as small polarons."}, "notes": ["A carrier's mass is the harmonic mean over directions.", "The distance to the next band is the least at one k-point, among the states within 0.1 eV of the edge.", "The masses are averaged over magnetic domains.", "The moments are held in their order, which a real crystal may have lost at 300 K. Another order, even of nearly the same energy, can halve or double a heavy mass.", "Values are capped at 50 mₑ. A heavier mass is only rough, and the interpolation's noise can make it far too light.", "The remaining notes are on the crystal's structure and ground state.", "r²SCAN can choose the wrong magnetic order, or give one to a crystal that really has none."], "caution": "Some of these results are doubtful; see the notes after them.", "structure": {"cell": {"a": 5.165, "c": 5.351}, "sites": [["Sr", "1a", 0, 0, 0], ["V", "1d", "1/3", "2/3", 0.5], ["Te", "1f", "2/3", "1/3", 0.5], ["O", "6l", 0.388, 0.0004, 0.7026]], "relaxed_in": "r²SCAN", "starting_structure": "a calculated one, made by putting other elements into a structure from the Materials Project or the Crystallography Open Database and relaxing it with the learned potential PET-OMat"}, "values": {"electron_mass_mₑ": 16, "electron_masses_by_direction_mₑ": {"in the ab plane": 12, "along c": "over 50"}, "electron_density_of_states_mass_mₑ": 16, "effective_density_of_conduction_states_at_300_K_per_cm3": 1.6e+21, "distance_to_the_next_conduction_band_of_its_spin_eV": 0.01, "hole_mass_mₑ": 6.6, "hole_masses_by_direction_mₑ": {"in the ab plane": 4.8, "along c": 25}, "hole_density_of_states_mass_mₑ": 6.5, "effective_density_of_valence_states_at_300_K_per_cm3": 4.2e+20, "distance_to_the_next_valence_band_of_its_spin_eV": 2.13}, "ground_state": {"method": "r²SCAN", "program": "dft", "energy_above_hull_meV_per_atom": 22, "magnetic_order": "antiferromagnetic"}, "notes_on_the_results": {"notes": ["Electrons: 11.8 mₑ in the ab plane and 59 along c, with a harmonic mean of 16.1. Their density-of-states mass, with all bands and valleys, is 16.2 mₑ. At the edge's own wavevector, the next band of its spin lies 0.19 eV higher. Among the states within 0.1 eV of the edge, that vertical distance falls to about 0.01 eV.", "The gap of these bands, 0.86 eV, is well under HSE06's, 3.00, but HSE06 can overstate the gaps of such compounds, so either may be the nearer.", "The magnetic cell is twice as large as the crystal's primitive cell. That folds the bands, so the next band can be the same one, brought from another wavevector.", "The remaining notes are on the crystal's structure and ground state.", "Without a U, the gap in r²SCAN of a compound with moments on an open d shell can be several times too narrow."]}, "run_times": {"this_property": ["r²SCAN single point with band energies, 4 runs (18 atoms, 256 k-points, spin-polarised): from 50 s (bands at 78 k-points) to 1.7 min (bands at 320 k-points) on 16 vCPUs (AMD EPYC), summing to 4.5 min.", "BoltzTraP2, band interpolation and Boltzmann transport (18 atoms, 6 bands, 290 irreducible k-points): 5 s on 4 vCPUs (AMD EPYC).", "Together these used 72 vCPU-minutes."]}}